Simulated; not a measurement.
{"formula": "La2CrPd3As4", "space_group": "P-4m2", "property": "magnetic ground state among collinear orders", "method": {"name": "r²SCAN", "program": "dft", "known_error": "On metals of V to Ni other than oxides and halides in our tests, it told rightly whether a magnet has a net moment or is an antiferromagnet in 82 of 96, made strong magnets' net moments 14% too large on average, and gave moments to 13 of 22 that have no magnetic order. Its competing phases and elements may have used any of our builds. Put on one zero, their energies agreed within 0.13 meV per atom in nine of ten, but about one magnetic run in fifty ended in another state."}, "notes": ["The moments are spins alone, and a site's is that within a sphere whose radius is about 0.4 of its atom's shortest bond.", "A label such as Pd2 counts that element's sites, in the structure's order.", "The polarisation is averaged over about 0.1 eV.", "Moments that are too large can reverse the polarisation's sign, as they do in iron.", "r²SCAN puts the magnetic metals Cr, Fe and Co too low in energy beside many of their compounds, so one that has been made can seem unstable, most of all where that element is among its competing phases.", "In our tests r²SCAN made most magnetic metals' net moments too large, a few by over half. A weak moment can be several times too large, and even a large one may not be real."], "caution": "Some of these results are doubtful; see the notes after them.", "values": {"magnetic_order": "ferromagnetic", "kind_of_order_is_decided_in_this_method": true, "net_moment_μB_per_formula_unit": 3.84, "magnetisation_T": 0.23, "site_moments_μB": {"La": 0.06, "Cr": 3.49, "Pd2": -0.05, "As3": -0.1}, "spin_polarisation_at_fermi_level_percent": 15, "list_of_orders": [{"order": "spins opposed in none of the Cr–Cr pairs at 4.44 Å and all at 10.06 Å", "energy_meV_per_magnetic_atom": -8.8}, {"order": "parallel spins", "energy_meV_per_magnetic_atom": 0}, {"order": "spins opposed in none of the Cr–Cr pairs at 4.44 Å and half at 10.06 Å", "energy_meV_per_magnetic_atom": 4.0}, {"order": "spins opposed in half of the Cr–Cr pairs at 4.44 Å and none at 10.06 Å", "energy_meV_per_magnetic_atom": 82}, {"order": "spins opposed in all of the Cr–Cr pairs at 4.44 Å and none at 10.06 Å", "energy_meV_per_magnetic_atom": 173}]}, "structure": {"cell": {"a": 4.443, "c": 10.065}, "sites": [["La", "2g", 0, 0.5, 0.2576], ["Cr", "1a", 0, 0, 0], ["Pd", "1b", 0.5, 0.5, 0], ["Pd", "2g", 0, 0.5, 0.6173], ["As", "1c", 0.5, 0.5, 0.5], ["As", "1d", 0, 0, 0.5], ["As", "2g", 0, 0.5, 0.8668]], "relaxed_in": "r²SCAN", "starting_structure": "a calculated one from the Alexandria database"}, "ground_state": {"method": "r²SCAN", "program": "dft", "energy_above_hull_meV_per_atom": 56}, "notes_on_the_results": {"notes": ["By their coarse meshes of k-points, the list's energies can be several meV off.", "This is the lowest state found from seven collinear starts. The list's distances and energies, per Cr, are from rougher runs with fewer k-points, on the structure relaxed from parallel spins. With the full k-points, and relaxed only where that promised a gain, the best other state lies 7.2 meV per Cr higher. The list leaves out further states, from +84 up."]}}